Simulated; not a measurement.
{"formula": "Cs2CuF8", "space_group": "C2/m", "property": "electric field gradients and quadrupole couplings", "method": {"name": "r²SCAN", "program": "dft", "known_error": "In our tests on 74 crystals, none a known magnet or with a U, 83 quadrupole couplings lay typically 10% from the measured ones, but small ones can be far off, and in four salts with nearly degenerate d orbitals Fe's Mössbauer splittings were mostly 1.6 to 3 times too large."}, "notes": ["The gradients are for atoms at rest. Vzz is the tensor's principal value of largest size. A coupling is the size of eQVzz/h, for the isotope's tabulated quadrupole moment Q (Stone, IAEA, INDC(NDS)-0833, 2021). A site's number counts its element's sites in the structure's order.", "The gradients are those of the magnetic state, whose order, uneven filling of the orbitals or slight distortion can give a site a gradient or an asymmetry that the structure's symmetry forbids. Where it makes a site's atoms differ, the largest is given. An NQR line leaves out the hyperfine field of that order, which would split it.", "The remaining notes are on the crystal's structure and ground state.", "r²SCAN can choose the wrong magnetic order, or give one to a crystal that really has none."], "caution": "The crystal's structure or ground state is in some doubt; see the notes after the results.", "structure": {"cell": {"a": 11.308, "b": 6.026, "c": 7.267, "beta": 125.46}, "sites": [["Cs", "4i", 0.2361, 0, 0.7177], ["Cu", "2a", 0, 0, 0], ["F", "4i", 0.1966, 0, 0.2645], ["F", "4i", 0.4938, 0, 0.3982], ["F", "8j", 0.0431, 0.2083, 0.8745]], "relaxed_in": "r²SCAN", "starting_structure": "a calculated one from the Alexandria database"}, "values": {"sites": {"Cs": {"Vzz_1e21_V_per_m2": 6.15, "asymmetry": 0.45, "isotope": "133Cs", "quadrupole_coupling_size_MHz": 0.51, "highest_NQR_line_MHz": 0.107}, "Cu": {"Vzz_1e21_V_per_m2": -14.9, "asymmetry": 0.01, "Vzz_axis": "towards a neighbouring F", "isotope": "63Cu", "quadrupole_coupling_size_MHz": 79.5, "highest_NQR_line_MHz": 39.7}, "F1": {"Vzz_1e21_V_per_m2": 16.1, "asymmetry": 0.04}, "F2": {"Vzz_1e21_V_per_m2": 61.9, "asymmetry": 0.01}, "F3": {"Vzz_1e21_V_per_m2": 24.1, "asymmetry": 0.01}}}, "ground_state": {"method": "r²SCAN", "program": "dft", "energy_above_hull_meV_per_atom": 27, "magnetic_order": "ferromagnetic", "kind_of_order_is_decided_in_this_method": false}, "notes_on_the_results": {"notes": ["By Löwdin's projections, Cu's d orbitals hold 8.72 electrons, and dxy + dx²−y² − (dxz + dyz)/2 − dz² is −0.36, with z along the axis of Vzz. These counts move charge from anions to cations, so they compare only between sites with like neighbours, and to about 0.03 electron. A positive imbalance makes Vzz more positive, but uneven p orbitals, which aren't counted, often outweigh it.", "The remaining notes are on the crystal's structure and ground state.", "The magnetic order is undecided, since the lowest states are too close to rank with confidence.", "The gap depends on the order: in r²SCAN and on the same k-points, another state, with opposed spins and no net moment, has a gap that is 0.09 eV wider.", "Without a U, the gap in r²SCAN of a compound with moments on an open d shell can be several times too narrow."]}, "run_times": {"this_property": ["r²SCAN single point with electric field gradients (11 atoms, 192 k-points, spin-polarised): 19 s on 16 vCPUs (Intel Xeon).", "r²SCAN single point (11 atoms, 192 k-points, spin-polarised): 26 s on 16 vCPUs (Intel Xeon).", "Together these used 12 vCPU-minutes."]}}